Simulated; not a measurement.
{"formula": "RaTiGe3O9", "space_group": "P-6c2", "property": "relaxed structure and formation energy", "method": {"name": "r²SCAN", "program": "dft", "known_error": "On oxides and halides in our tests, it missed measured formation enthalpies by 0.07 eV per atom and volumes by 1% on average."}, "notes": ["A learned potential took the relaxation's first steps, and DFT finished it. No distortion of lower symmetry was looked for, except any that an order of spins or orbitals brings, so the crystal may be unstable against one.", "The values with spin–orbit coupling rest on a further run, with no atom moved. All the others leave it out.", "The hull is built from a list of measured and predicted phases of these elements, in the same method. Most of those were relaxed by a learned potential and then loosely by DFT, which in a few left the potential's cell as it was.", "In our tests the cohesive energies of 22 transition metals missed by 0.4 eV per atom on average, and a compound carries its elements' errors in proportion.", "A label such as O1 counts that element's sites, in the structure's order.", "The formation energy is relative to bcc Ra, ω-Ti (lower in r²SCAN than its usual form), diamond Ge and O₂ molecules.", "Our list of phases has no other structure of this formula, so none was compared.", "Nearly all the compounds of Ra from which the hull is built are copies of like elements' compounds, so a missing competing phase is likelier than usual.", "Radium has no stable isotope, so this crystal is radioactive.", "In a wide-gap oxide of Ti, V, Nb, Ta, Mo or W, the gap in r²SCAN is typically 0 to 15% below the measured edge of absorption, by our tests."], "structure": {"cell": {"a": 6.897, "c": 10.184}, "sites": [["Ra", "2a", 0, 0, 0], ["Ti", "2c", "1/3", "2/3", 0], ["Ge", "6k", 0.4493, 0.0339, 0.25], ["O", "6k", 0.3946, 0.2606, 0.25], ["O", "12l", 0.1084, 0.4253, 0.1082]], "relaxed_in": "r²SCAN", "before_relaxation": {"source": "a guess, made by putting other elements into another crystal's structure, with its cell estimated from like compounds, by learned potentials and a fit to DFT's volumes", "space_group": "P-6c2", "cell": {"a": 6.902, "c": 10.241}, "sites": [["Ra", "2a", 0, 0, 0], ["Ti", "2c", "1/3", "2/3", 0], ["Ge", "6k", 0.4484, 0.0334, 0.25], ["O", "6k", 0.395, 0.2615, 0.25], ["O", "12l", 0.1087, 0.4248, 0.1081]]}}, "values": {"formation_energy_eV_per_atom": -2.389, "energy_above_hull_meV_per_atom": 11, "cohesive_energy_eV_per_atom": 5.49, "band_gap_eV": 3.68, "gap_is_direct": false, "least_direct_gap_eV": 3.74, "density_g_per_cm3": 5.03, "volume_Å3_per_atom": 14.98, "magnetic_order": "none", "formation_energy_with_spin_orbit_eV_per_atom": -2.388, "band_gap_with_spin_orbit_eV": 3.68, "least_direct_gap_with_spin_orbit_eV": 3.72, "dimensions_of_bonding": 3, "is_polar": false, "nearest_neighbours_Å": {"Ge–O": 1.73, "Ti–O": 1.95, "Ra–O": 2.86}, "neighbours": {"Ra": "12 O (6 at 2.86 and 6 at 3.50 Å)", "Ti": "6 O at 1.95 Å [TiO₆ octahedron, angles 85 to 93°]", "Ge": "4 O (2 at 1.73, 1 at 1.76 and 1 at 1.78 Å) [GeO₄ tetrahedron, angles 102 to 113°]", "O1": "2 Ge at 1.76 and 1.78 Å (129° apart) and 2 Ra at 3.50 Å", "O2": "1 Ge at 1.73 Å, 1 Ti at 1.95 Å (Ge–O–Ti 134°) and 1 Ra at 2.86 Å"}, "shortest_distances_of_other_pairs_Å": {"Ge–Ge": 3.2, "Ti–Ge": 3.39, "Ra–Ge": 3.93, "Ra–Ti": 3.98}, "lowest_mixture_of_other_formulas": [{"formula": "RaGe4O9", "space_group": "P321", "share_of_atoms": 0.75, "formation_energy_eV_per_atom": -2.081, "structure_is_by_analogy": true}, {"formula": "Ra2Ti9O20", "space_group": "P-1", "share_of_atoms": 0.166, "formation_energy_eV_per_atom": -3.358, "structure_is_by_analogy": true}, {"formula": "Ra4Ti13O30", "space_group": "Cmce", "share_of_atoms": 0.084, "formation_energy_eV_per_atom": -3.361, "structure_is_by_analogy": true}], "energy_above_that_mixture_meV_per_atom": 11}, "notes_on_the_results": {"notes": ["Through its 12 O, Ra shares faces with 2 Ra, edges with 3 Ti and 6 Ge, and corners with 6 Ge. Through its 6 O, Ti shares edges with 3 Ra, and corners with 6 Ge. Through its 4 O, Ge shares edges with 2 Ra, and corners with 2 Ra, 2 Ti and 2 Ge (Ge–O–Ge 129°).", "The relaxed crystal is itself among the listed phases, one built by analogy with a form of BaTiGe₃O₉.", "No moments survive from a start with parallel spins.", "The band gap is indirect, from K to Γ. The least direct gap lies at K."]}, "run_times": {"relaxation_and_ground_state": ["The learned potential PET-MAD, first guess at the structure, which DFT may not use (28 atoms): 12 s on 4 vCPUs (Intel Xeon).", "r²SCAN single point, 3 runs (28 atoms): from 32 s (18 k-points) to 3.2 min (48 k-points, spin-polarised) on 4 vCPUs (Intel Xeon), summing to 5.6 min.", "r²SCAN relaxation (28 atoms, 48 k-points, 6 steps): 53 s on 16 vCPUs (Intel Xeon).", "r²SCAN single point with band energies (28 atoms, 48 k-points, bands at 22 k-points): 45 s on 16 vCPUs (Intel Xeon).", "r²SCAN single point with band energies (28 atoms, 48 k-points, bands at 12 k-points): 72 s on 4 vCPUs (Intel Xeon).", "r²SCAN+SOC single point with band energies (28 atoms, 18 k-points, bands at 8 k-points): 2.3 min on 16 vCPUs (Intel Xeon).", "Together these used 90 vCPU-minutes."]}}